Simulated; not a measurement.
{"formula": "C12H16Cl4N2Pd", "space_group": "C2/m", "property": "effective masses", "method": {"name": "r²SCAN+rVV10 without spin–orbit coupling or phonons, as the bare bands' conductivity masses, averaged over each edge's carriers at 300 K", "program": "The DFT code and BoltzTraP2 26.3.1"}, "notes": ["A carrier's mass is the harmonic mean over directions.", "The distance to the next band is the least at one k-point, among the states within 0.1 eV of the edge.", "A density-of-states mass gives the effective density of states at 300 K, and can lie under the conductivity mass where a band isn't parabolic.", "Values are capped at 50 mₑ. A heavier mass is only rough, and the interpolation's noise can make it far too light.", "Coordinates of k are in the reciprocal axes of the conventional cell.", "The remaining notes are on the crystal's structure and ground state.", "In a crystal of molecules, the gap in r²SCAN+rVV10 was typically 35 to 45% narrower than by G₀W₀ in our tests."], "values": {"electron_mass_mₑ": 7.6, "electron_masses_by_direction_mₑ": {"at 6° from c": 4.8, "along b": 6.0, "at 6° from the normal to the bc plane": "over 50"}, "electron_density_of_states_mass_mₑ": 10, "effective_density_of_conduction_states_at_300_K_per_cm3": 8e+20, "conduction_bottom_at": "near k = (0.14, 0.6, −0.51)", "distance_to_the_next_conduction_band_eV": 0.48, "hole_mass_mₑ": 33, "hole_masses_by_direction_mₑ": {"along c": 13, "along b": "over 50", "normal to the bc plane": "over 50"}, "hole_density_of_states_mass_mₑ": 23, "effective_density_of_valence_states_at_300_K_per_cm3": 2.9e+21, "valence_top_at": "zone-boundary point k = (0, 1, 0)", "distance_to_the_next_valence_band_eV": 0.0}, "structure": {"cell": {"a": 10.299, "b": 11.233, "c": 7.251, "beta": 110.69}, "sites": [["N", "4i", 0.2056, 0, 0.6504], ["H", "4i", 0.1494, 0, 0.5014], ["H", "4i", 0.3455, 0, 0.3321], ["H", "8j", 0.0119, 0.4202, 0.6867], ["H", "8j", 0.1506, 0.3084, 0.9849], ["H", "8j", 0.2095, 0.1834, 0.6532], ["Pd", "2a", 0, 0, 0], ["C", "4i", 0.353, 0, 0.0464], ["C", "4i", 0.425, 0, 0.2637], ["C", "8j", 0.1831, 0.3932, 0.0578], ["C", "8j", 0.2418, 0.1046, 0.7433], ["Cl", "8j", 0.0745, 0.145, 0.2427]], "relaxed_in": "r²SCAN+rVV10", "starting_structure": "a measured one from the Crystallography Open Database"}, "ground_state": {"method": "r²SCAN+rVV10", "program": "dft", "energy_above_hull_meV_per_atom": 138, "magnetic_order": "none"}, "notes_on_the_results": {"notes": ["Electrons, whose edge lies at a point near k = (0.14, 0.6, −0.51): 4.76 mₑ at 6° from c, 5.99 along b and 61 at 6° from the normal to the bc plane, with a harmonic mean of 7.63. Their density-of-states mass, with all bands and valleys, is 10.0 mₑ. At the edge's own wavevector, the next band lies 0.71 eV higher. Among the states within 0.1 eV of the edge, that vertical distance falls to about 0.48 eV.", "Holes, whose edge lies at the zone-boundary point k = (0, 1, 0): 13.2 mₑ along c, 74 along b and 1500 normal to the bc plane, with a harmonic mean of 33.4. Their density-of-states mass, with all bands and valleys, is 23.5 mₑ. At the edge's own wavevector, the next band lies 0.08 eV lower. Among the states within 0.1 eV of the edge, that vertical distance falls to zero."], "on_the_method": {"known_error": "We have no test on crystals of molecules or on bands as narrow as its electrons' and holes', whose masses depend strongly on the functional, and whose real carriers often hop as small polarons."}}, "run_times": {"this_property": ["r²SCAN+rVV10 single point with band energies, 5 runs (35 atoms, 24 k-points): from 6 s (bands at 2 k-points) to 24 s (bands at 320 k-points) on 16 vCPUs (AMD EPYC), summing to 75 s.", "BoltzTraP2, band interpolation and Boltzmann transport (35 atoms, 5 bands, 223 irreducible k-points): 5 s on 4 vCPUs (AMD EPYC).", "Together these used 20 vCPU-minutes."]}}